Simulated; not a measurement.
{"material": "amorphous Ga₆₁Sn₂₉Hf₁₀ oxide", "family": "amorphous oxide semiconductors", "design": {"base": "Ga", "second": "Hf", "second_percent": 10, "third": "Sn", "third_percent": 29, "fourth": null, "fourth_percent": 0}, "nominal_atomic_percent": {"Ga": 22.63, "Hf": 3.71, "O": 62.89, "Sn": 10.76}, "method": "One cell of this glass, which learned potentials quenched from the melt and DFT then relaxed. One cell's values scatter about the glass's. Springs kept the hot anions from pairing. So fast a quench leaves more disorder than a real glass has, and the composition may really crystallise or unmix. VASP then calculated the cells in r²SCAN+rVV10 at one k-point, without spin. A learned potential proposes how the ions follow a strain or a field, and directions in which it slides are pinned. That can leave one cell's modulus a fifth too high. The moduli are Voigt's averages, an upper bound. Neighbours are counted within 1.32 times the cation's usual distance to its three nearest anions, and their means are over the cations. The mean bond length averages each kind of bond's median. The formation energy is from the elements' crystals and molecules, with no correction. The electrons' responses are plain r²SCAN's. The spectrum is of independent electrons on a finer mesh, with the empty bands raised by HSE06's shift. Tauc's line is fitted where α is 30,000 to 200,000 per cm, and no gap is given where it ends well below the cells' lowest transitions. The index is at 633 nm, from ε∞ in a finite field, with that spectrum's dispersion.", "check_against_measurements": {"summary": "Against measurements on dense films and bulk glasses of oxides and oxynitrides, this method's mean error, and its root-mean-square error in a change, were: density 1% low and 5% (45 cases); Young's modulus 18% low and 21% (29 cases); index 1% high and 3% (34 cases); dielectric constant κ 3% low and 37% (76 cases); Tauc gap 13% low and 23% (31 cases, and 1 with no value). Over amorphous materials of all sorts, they were 1% high and 2% for 50 bond lengths, and 1% high and 13% for 53 coordination numbers. No formation energy or thermal conductivity was compared.", "properties": {"density": {"bar": "met", "least_change_taken_as_resolved": "12%"}, "Young's modulus": {"bar": "missed, with an error in a change of 21% (23% among films), against a bar of 11% and 64% for predicting no change", "least_change_taken_as_resolved": "26%"}, "refractive index": {"bar": "missed, with an error in a change of 4.1% among films, against a bar of 3.5% and 19% for predicting no change", "least_change_taken_as_resolved": "7%"}, "dielectric constant κ": {"bar": "missed, with an error in a change of 37% (45% among films), against a bar of 15% and 90% for predicting no change", "least_change_taken_as_resolved": "57%"}, "mean bond length": {"bar": "missed, with an error in a change of 2.7% among films, against a bar of 2% and 22% for predicting no change", "least_change_taken_as_resolved": "4%"}, "mean coordination number": {"bar": "missed, with an error in a change of 13% (15% among films), against a bar of 10% and 69% for predicting no change", "least_change_taken_as_resolved": "17%"}}}, "atoms_in_the_cell": {"Ga": 22, "Hf": 3, "O": 61, "Sn": 11}, "density_g_per_cm3": 6.041, "youngs_modulus_gpa": 125.429, "mean_coordination": 5.25, "mean_bond_length_angstrom": 1.979, "formation_energy_ev_per_atom": -2.052, "bulk_modulus_gpa": 113.423, "shear_modulus_gpa": 47.667, "failures": [], "structure_from_the_learned_potential": {"cubic_cell_side_angstrom": 10.631, "positions_angstrom": {"Ga": [[3.899, 1.843, 2.624], [2.756, 9.476, 8.52], [0.624, 5.395, 4.252], [3.515, 7.246, 4.597], [4.319, 9.97, 4.221], [2.759, 1.51, 8.118], [7.996, 5.819, 9.592], [6.286, 1.574, 10.433], [4.919, 3.755, 7.839], [9.195, 7.24, 5.218], [2.67, 4.997, 2.302], [2.972, 7.601, 0.336], [4.997, 3.92, 0.435], [10.472, 5.933, 10.588], [7.931, 8.709, 3.054], [10.317, 5.584, 7.501], [2.624, 2.921, 5.155], [6.764, 8.794, 10.231], [8.965, 10.46, 0.332], [2.116, 0.035, 5.718], [4.531, 9.896, 1.015], [1.767, 7.268, 6.965]], "Hf": [[9.592, 2.772, 9.329], [10.456, 2.275, 6.088], [9.744, 9.859, 7.988]], "O": [[4.219, 5.36, 9.162], [2.184, 6.228, 3.765], [5.686, 10.35, 5.394], [5.7, 2.206, 3.973], [0.983, 3.82, 5.177], [10.263, 0.115, 1.878], [3.357, 10.609, 7.203], [8.147, 1.497, 10.376], [8.719, 5.848, 6.541], [9.733, 8.533, 3.722], [3.135, 4.065, 0.654], [7.778, 9.36, 1.255], [7.152, 4.629, 4.485], [3.545, 7.124, 6.5], [0.039, 1.757, 3.979], [6.237, 2.768, 6.708], [3.474, 3.569, 3.37], [10.053, 1.292, 8.034], [8.086, 4.146, 8.791], [3.086, 1.186, 4.515], [0.183, 10.626, 5.794], [5.928, 5.286, 7.194], [9.655, 6.538, 9.012], [0.359, 4.236, 9.958], [4.564, 0.117, 2.579], [5.297, 8.236, 0.79], [6.096, 4.932, 1.588], [0.396, 6.641, 5.868], [9.039, 8.454, 6.749], [10.208, 3.715, 7.49], [8.541, 2.633, 5.583], [8.83, 5.642, 0.68], [2.696, 9.345, 0.925], [7.394, 7.932, 4.782], [5.699, 3.106, 9.509], [5.612, 10.481, 10.251], [1.166, 8.848, 7.763], [8.008, 0.017, 3.901], [5.147, 2.217, 1.196], [7.416, 6.982, 2.451], [4.715, 8.267, 3.553], [9.526, 5.856, 3.86], [1.524, 5.734, 7.979], [1.558, 6.453, 0.07], [3.653, 6.427, 1.547], [2.719, 9.154, 4.83], [3.207, 3.153, 8.578], [3.942, 3.848, 6.05], [5.793, 8.61, 7.718], [8.21, 9.542, 9.29], [3.542, 8.0, 9.221], [8.895, 3.251, 2.171], [4.79, 5.894, 4.013], [2.079, 1.558, 1.888], [6.614, 6.966, 9.573], [0.878, 4.475, 2.409], [0.133, 1.935, 0.189], [1.785, 1.869, 6.607], [10.554, 9.916, 10.031], [2.478, 0.4, 9.555], [7.949, 0.199, 6.748]], "Sn": [[5.457, 6.819, 2.303], [10.005, 10.493, 3.895], [0.162, 2.621, 2.127], [7.635, 4.24, 6.572], [6.975, 1.313, 5.262], [7.061, 9.1, 6.339], [2.31, 4.733, 9.55], [5.003, 6.868, 8.108], [5.241, 4.058, 4.517], [8.136, 5.025, 2.605], [1.29, 0.229, 0.57]]}}, "structure_relaxed_by_dft": {"cubic_cell_side_angstrom": 10.615, "positions_angstrom": {"Ga": [[3.894, 1.848, 2.581], [2.767, 9.468, 8.526], [0.616, 5.392, 4.25], [3.514, 7.252, 4.589], [4.289, 9.992, 4.222], [2.756, 1.513, 8.108], [7.988, 5.803, 9.579], [6.276, 1.578, 10.401], [4.91, 3.73, 7.81], [9.156, 7.226, 5.213], [2.659, 4.991, 2.3], [2.996, 7.587, 0.349], [4.985, 3.949, 0.404], [10.458, 5.923, 10.6], [7.899, 8.713, 3.05], [10.308, 5.59, 7.493], [2.619, 2.893, 5.134], [6.734, 8.788, 10.177], [8.943, 10.426, 0.305], [2.095, 0.007, 5.735], [4.523, 9.891, 1.0], [1.777, 7.271, 6.946]], "Hf": [[9.583, 2.766, 9.314], [10.437, 2.266, 6.078], [9.755, 9.846, 7.957]], "O": [[4.225, 5.368, 9.213], [2.181, 6.22, 3.765], [5.678, 10.346, 5.395], [5.703, 2.211, 3.952], [0.976, 3.803, 5.158], [10.253, 0.062, 1.871], [3.372, 10.589, 7.197], [8.142, 1.501, 10.337], [8.689, 5.851, 6.55], [9.708, 8.502, 3.722], [3.117, 4.039, 0.657], [7.742, 9.345, 1.241], [7.141, 4.629, 4.48], [3.566, 7.109, 6.5], [0.066, 1.729, 3.976], [6.233, 2.746, 6.694], [3.461, 3.556, 3.367], [10.073, 1.289, 8.028], [8.076, 4.129, 8.771], [3.087, 1.135, 4.505], [0.156, 10.599, 5.806], [5.907, 5.275, 7.175], [9.648, 6.543, 9.017], [0.359, 4.226, 9.943], [4.581, 0.128, 2.564], [5.264, 8.215, 0.772], [6.084, 4.918, 1.609], [0.393, 6.632, 5.863], [9.016, 8.438, 6.741], [10.197, 3.715, 7.47], [8.533, 2.642, 5.557], [8.808, 5.601, 0.693], [2.68, 9.333, 0.931], [7.355, 7.934, 4.781], [5.694, 3.108, 9.468], [5.592, 10.466, 10.201], [1.17, 8.864, 7.732], [8.005, 0.03, 3.872], [5.143, 2.232, 1.172], [7.414, 6.976, 2.447], [4.713, 8.282, 3.54], [9.495, 5.841, 3.862], [1.538, 5.744, 7.98], [1.565, 6.442, 0.104], [3.665, 6.399, 1.557], [2.688, 9.108, 4.83], [3.187, 3.172, 8.548], [3.94, 3.82, 6.037], [5.786, 8.609, 7.739], [8.196, 9.53, 9.252], [3.535, 7.974, 9.203], [8.878, 3.228, 2.207], [4.787, 5.897, 4.019], [2.075, 1.558, 1.885], [6.598, 6.947, 9.555], [0.858, 4.483, 2.393], [0.122, 1.93, 0.204], [1.785, 1.852, 6.587], [10.548, 9.896, 9.993], [2.483, 0.415, 9.558], [7.958, 0.216, 6.722]], "Sn": [[5.459, 6.823, 2.311], [10.002, 10.454, 3.887], [0.165, 2.624, 2.136], [7.626, 4.231, 6.566], [6.971, 1.315, 5.237], [7.047, 9.101, 6.35], [2.306, 4.736, 9.546], [4.999, 6.851, 8.103], [5.23, 4.058, 4.504], [8.108, 5.007, 2.608], [1.28, 0.224, 0.572]]}}, "run_times": ["melt and quench on the learned potential PET-MAD-S 1.6, 6 runs (97 to 102 atoms): 4,056 to 4,746 s each on 4 vCPUs (Intel Xeon).", "r²SCAN+rVV10 relaxation in VASP, 6 runs (97 to 102 atoms): 552 to 3,690 s each on 16 vCPUs (AMD EPYC, Intel Xeon).", "r²SCAN response to a field in VASP, 4 runs (97 to 102 atoms): 1,282 to 2,392 s each on 16 vCPUs (AMD EPYC, Intel Xeon).", "r²SCAN+rVV10 force constants in VASP, 4 runs (97 to 102 atoms): 1,988 to 2,602 s each on 16 vCPUs (AMD EPYC, Intel Xeon).", "r²SCAN+rVV10 elastic constants in VASP, 6 runs (97 to 102 atoms): 2,192 to 3,666 s each on 16 vCPUs (AMD EPYC, Intel Xeon).", "HSE06 levels in VASP, 4 runs (97 to 102 atoms): 239 to 456 s each on 16 vCPUs (AMD EPYC, Intel Xeon).", "r²SCAN optical spectrum in VASP, 4 runs (97 to 102 atoms): 1,163 to 1,907 s each on 16 vCPUs (AMD EPYC, Intel Xeon)."]}